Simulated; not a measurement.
{"step": "MoO2Cl2* → MoOCl2* + O*", "covered_by": "O*, 15 in the cell, or 12.1 a nm²", "face": "tetragonal MoSi₂(112)", "about": "Part of a network of reactions for the thermal atomic layer deposition of MoSi2 on itself. The slab was cut from the crystal at rev-vdW-DF2's lattice (a = 3.215, c = 7.867 Å), and is 8.3 Å thick, with its lowest 57% of atoms held and Si outermost. In rev-vdW-DF2 it had the lowest surface energy of 19 endings of 9 low-index faces that aren't polar, each in its smallest cell, at chemical potentials midway between those of the film's equilibria with its two neighbouring solids. In rev-vdW-DF2's tests of this slab with Cl, CO and an adatom, a finer k-mesh than the energies' moved an energy of adsorption by up to 0.02 eV (1.8%), a wider cell (where the site was the same) by 0.03 eV (2.3%), and more held layers by 0.09 eV (7.4%), where the percentages are of those energies' mean size. Its outer atoms shift off their symmetric places, in patterns that lie within 0.02 eV a cell of one another. The film is taken to be this form of the crystal, though it may grow in another, or be amorphous.", "method": "Plane-wave PAW DFT in our DFT code. rev-vdW-DF2 made the structures and vibrations, from starts that learned potentials proposed, and r²SCAN+rVV10, optB88-vdW and RPBE are single points on those structures. optB88-vdW is close kin to rev-vdW-DF2, so their agreement shows little. RPBE has no dispersion, so it binds large fragments too weakly, to the slab and to each other. A star marks what is adsorbed. Energies are electronic, with no zero-point energy unless they say so. PET-MAD ran with D3 dispersion. The slab is Mo24Si60, with its lowest 48 atoms held, in a cell of 1.24 nm² by 27.5 Å, with a dipole correction. Its k-mesh is 2×2 shifted for structures and 3×3 for energies, which are extrapolated from a Gaussian smearing of 0.2 eV. Each energy had a search for lower electronic states. rev-vdW-DF2's also tested for a magnet, and the other methods have spin only where it found one. In a bond or a structure the slab's atoms are marked (s) and the layer's (l), and z is from the slab's highest atom under the layer alone. Atoms count as bonded within 1.22 times the sum of their covalent radii plus 0.1 Å, and hollows of different stacking aren't told apart. Wavenumbers are with the slab held still, so by the reduced mass the stretch of a bond to one of its atoms is too low, by up to about half where that atom is much the lighter. The layer is held still too, so the stretch of a heavy atom's bond to one of its light atoms can be several times too low. The layer's copies are spectators, and whatever the equation names is added to them. Every structure has that same count, which stay whole on the slab but are arranged anew, and its energy is taken against the layer alone, as its own search arranged it, which needn't be the lowest way. What is added can squeeze the spectators into the rest of a small cell, which can cost more than on a wide face at this coverage. Only a metal atom that is added, bare or in a complex, may bond to spectators, and not if one of its ligands is their like. Any other bond to one counts as another species, and so as another step. Whether such a layer would form, or last at a process's temperature, isn't tested here. Each reactant and product is at its lowest found, in a cell of its own with the whole layer. But MoO2Cl2* was sought by landing the free molecule, so a lower form may lie behind a barrier. A path may pass through such a form, and the values still count from the given one.", "the_layer_alone_in_rev-vdW-DF2": {"copies_by_their_bonds": {"O to 2 Si": 9, "O to 1 Mo and 2 Si": 6}, "it_rebuilds_the_face": "It moves atoms of the slab by up to about 1.5 Å."}, "search": "The learned potential PET-MAD began 36 scans and 80 guesses with the bonds half made, tried tops in 64 further arrangements of the spectators, and refined the lowest.", "known_errors": ["Against 15 barriers of small molecules on Ru, Rh, Ir and NiAl, derived from measurements (three are those of functionals that match molecular beams, one of them RPBE), the mean absolute error was 0.41 eV (46% of the mean size) in rev-vdW-DF2, 0.50 (55%) in r²SCAN+rVV10, 0.35 (39%) in optB88-vdW and 0.16 (18%) in RPBE. On average rev-vdW-DF2 put the 7 from the gas 0.56 eV (77%) too low, the 5 splittings on the surface 0.29 eV (31%) too low and the 3 recombinations 0.28 eV (22%) too high. In rev-vdW-DF2, 29 differences between them of over 0.2 eV (0.87 on average) were 58% off, and 86% had the right sign. So rev-vdW-DF2 missed our pass mark (0.2 eV and 25%, with differences under 50% off and 85% right in sign). RPBE met it. Trends between faces are barely tested. No measured case had a halogen, a precursor or a large ligand, or was on Mo or a silicide.", "In all 26 whole reactions that were checked against tabulated enthalpies (of metal halides, carbonyls and RuO₄), all four methods put the way from the gaseous precursor to the film too far uphill, by a mean 1.6 to 1.9 eV a molecule (47% to 57% of the mean size). Their spread doesn't show this error, and how it's shared among the steps is unknown.", "That check is of clean faces. Among spectators only two values were checked, water's binding among O on Ru and CO's barrier to burning among O on Rh (with 0.44 of a layer, against the measured 0.5), and the mean absolute error was 0.18 eV (20% of the mean size) in rev-vdW-DF2, 0.33 (37%) in r²SCAN+rVV10, 0.18 (21%) in optB88-vdW and 0.27 (30%) in RPBE. These are too few for a pass.", "A lower arrangement may exist. A fragment that is no step's reactant has seldom had such a start.", "Of 161 random states and tops on covered faces, a search twice as long from another seed found one lower by over 0.1 eV for 29 (18%), by 1.12 eV at most, and only a higher one for 25. It found one for 1 of the 2 that had none.", "In 14 random cases with no spin in the narrower cells, VASP's r²SCAN+rVV10 gave the saddles' heights over their two ends within 0.008 eV of this program's on average (1.0% of their mean size), and 0.04 eV at worst."], "outcome": "Its barrier is unknown, which doesn't show that the step is slow. The search with the potential found no path from these reactants to these products. That may mean that the layer leaves it no room or reacts with it, or only that the search failed.", "reaction_energy_eV": {"covered": {"rev-vdW-DF2": 1.0, "r²SCAN+rVV10": 0.24, "optB88-vdW": 1.43, "RPBE": 1.93, "range": "1.69 eV, 147% of their mean size (1.19 eV without RPBE)", "signs": "agree"}, "clean": {"rev-vdW-DF2": -0.43, "r²SCAN+rVV10": -0.68, "optB88-vdW": -0.37, "RPBE": -0.33}}, "notes": ["MoO2Cl2* is bound differently on the clean face (Mo to 1 Mo and 3 Si; O to 1 Si (×2)), so the two faces' values are of unlike states."], "doubts": ["Some of these results are doubtful; see the notes after them."], "notes_on_the_results": {"doubts": ["MoO2Cl2*, with the layer, moves an atom of the slab by about 1.44 Å, so it doesn't simply lie on the face as that was cut.", "In rev-vdW-DF2 1 of 6 starts of MoO2Cl2* didn't stay as they were. The lowest of those bonded to a spectator, or changed or pushed off one, 0.29 eV below the given state, which may be short-lived.", "On PET-MAD 10 of 56 starts of MoO2Cl2* broke up, so it may split where it reaches the slab, as most of those starts put it in a ready hole in the layer. Its state is only the lowest that stayed whole.", "In rev-vdW-DF2 1 of 5 starts of MoO2Cl2* on the clean face didn't stay as they were. The lowest of those became MoOCl2* + O*, 0.07 eV below the given state, which may be short-lived.", "MoOCl2*, with the layer, moves an atom of the slab by about 1.58 Å, so it doesn't simply lie on the face as that was cut.", "In rev-vdW-DF2 2 of 3 starts of MoOCl2* didn't stay as they were. The lowest of those moved an atom of the surface by 2.1 Å, 0.03 eV below the given state, which may be short-lived.", "In rev-vdW-DF2 2 of 4 starts of MoOCl2* on the clean face didn't stay as they were. The lowest of those became MoOCl* + Cl*, 0.37 eV below the given state, which may be short-lived.", "O*, with the layer, moves an atom of the slab by about 1.58 Å, so it doesn't simply lie on the face as that was cut."]}, "run_times": ["a search for a fragment's layers with the learned potential PET-MAD (105 atoms): 2,355 s on 16 vCPUs (AMD EPYC).", "anneals by molecular dynamics, and relaxations with a learned potential, and not DFT (99 atoms): 109 s on one shared H100.", "relaxations with a learned potential, and not DFT (99 atoms): 1 s on one shared H100.", "rev-vdW-DF2 relaxation of a slab in our DFT code, 4 runs (99 atoms): 56 to 125 s each on 16 vCPUs (AMD EPYC).", "rev-vdW-DF2 single point on a slab in our DFT code, with a search for lower electronic states (99 atoms): 189 s on 16 vCPUs (AMD EPYC).", "a search for a fragment's poses with the learned potential PET-MAD (89 atoms): 1,492 s on 16 vCPUs (AMD EPYC).", "a search for a step's saddles with the learned potential PET-MAD, 2 runs (89 to 104 atoms): 1,860 to 2,742 s each on 16 vCPUs (AMD EPYC).", "a search for a fragment's poses among spectators with the learned potential PET-MAD (104 atoms): 694 s on 16 vCPUs (Intel Xeon)."]}